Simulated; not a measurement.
{"formula": "Sc5In2", "space_group": "R-3m", "property": "electric field gradients and quadrupole couplings", "method": {"name": "r²SCAN", "program": "dft", "known_error": "In our tests on 74 crystals, none a known magnet or with a U, 83 quadrupole couplings lay typically 10% from the measured ones, but small ones can be far off, and in four salts with nearly degenerate d orbitals Fe's Mössbauer splittings were mostly 1.6 to 3 times too large."}, "notes": ["The gradients are for atoms at rest. Vzz is the tensor's principal value of largest size. A coupling is the size of eQVzz/h, for the isotope's tabulated quadrupole moment Q (Stone, IAEA, INDC(NDS)-0833, 2021). A site's number counts its element's sites in the structure's order.", "Spin–orbit coupling is left out, which can move the gradients at and beside In. In our tests it moved some heavy elements' by next to nothing, and Bi's in Bi₂Se₃ by over half.", "The gradients are those of the magnetic state, whose order, uneven filling of the orbitals or slight distortion can give a site a gradient or an asymmetry that the structure's symmetry forbids. Where it makes a site's atoms differ, the largest is given. An NQR line leaves out the hyperfine field of that order, which would split it."], "caution": "Some of these results are doubtful; see the notes after them.", "structure": {"cell": {"a": 5.019, "c": 22.367}, "sites": [["Sc", "3a", 0, 0, 0], ["Sc", "6c", 0, 0, 0.1505], ["Sc", "6c", 0, 0, 0.4275], ["In", "6c", 0, 0, 0.2817]], "relaxed_in": "r²SCAN", "starting_structure": "a calculated one from the Alexandria database"}, "values": {"sites": {"Sc1": {"Vzz_1e21_V_per_m2": -1.28, "asymmetry": 0.0, "isotope": "45Sc", "quadrupole_coupling_size_MHz": 6.83, "highest_NQR_line_MHz": 1.46}, "Sc2": {"Vzz_1e21_V_per_m2": -1.45, "asymmetry": 0.0, "isotope": "45Sc", "quadrupole_coupling_size_MHz": 7.7, "highest_NQR_line_MHz": 1.65}, "Sc3": {"Vzz_1e21_V_per_m2": -1.64, "asymmetry": 0.0, "isotope": "45Sc", "quadrupole_coupling_size_MHz": 8.74, "highest_NQR_line_MHz": 1.87}, "In": {"Vzz_1e21_V_per_m2": 1.11, "asymmetry": 0.0, "Vzz_axis": "along c (towards a neighbouring Sc)", "isotope": "115In", "quadrupole_coupling_size_MHz": 20.7, "highest_NQR_line_MHz": 3.45}}}, "ground_state": {"method": "r²SCAN", "program": "dft", "energy_above_hull_meV_per_atom": 79, "magnetic_order": "ferromagnetic", "kind_of_order_is_decided_in_this_method": false}, "notes_on_the_results": {"notes": ["By Löwdin's projections, In's p orbital along the axis of Vzz holds 0.94 electrons, and the two across it 0.98 each on average. These counts move charge from anions to cations, so they compare only between sites with like neighbours, and to about 0.03 electron. In our tests an imbalance of under 0.2 electron followed the gradient poorly.", "At Sc1, Sc2 and Sc3, a coarser mesh of k-points may change the gradient by up to a quarter, or by 0.04 × 10²¹ V/m² where it is small.", "The remaining notes are on the crystal's structure and ground state.", "The magnetic order is undecided, since the lowest states are too close to rank with confidence. DFT often gives a metal weak moments that the real one lacks, so this one's may not be real."]}, "run_times": {"this_property": ["r²SCAN single point with electric field gradients, 2 runs (7 atoms, spin-polarised): 35 s (1,323 k-points) and 37 s (2,560 k-points) on 16 vCPUs (AMD EPYC).", "r²SCAN single point (7 atoms, 675 k-points, spin-polarised): 20 s on 16 vCPUs (AMD EPYC).", "Together these used 25 vCPU-minutes."]}}